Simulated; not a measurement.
{"formula": "DyIrIn", "space_group": "P-62m", "property": "surface energy and work function", "of": {"face": "(1 0 -1 0)", "termination": "Dy, with Ir at 0.47 Å beneath it as cut"}, "method": {"name": "r²SCAN on a slab", "program": "our DFT code", "known_error": "In our r²SCAN tests, work functions were 0.2 eV too low on average and up to 0.7 (37 faces of 16 crystals), and five elements' mean surface energies within 21% of measurement; compounds' are untested."}, "notes": ["The surface stress is rough: in our test on one face of a metal, it went from 0.8 to 1.9 N/m with the mesh and the thickness.", "The cut breaks 13.6 Dy–In (3.20 Å), 13.6 Dy–Ir (3.00 Å) and 6.8 Ir–In (2.81 Å) bonds per nm², for the two new faces together.", "The slab is bare and stoichiometric. A learned potential (PET-OMat) chose its cut and starting positions, from which r²SCAN relaxed it. A reconstruction may have been missed, and no other thickness was tried.", "The values leave out spin–orbit coupling.", "The remaining notes are on the crystal's structure and ground state.", "Dy is calculated as trivalent, with its 4f electrons held in the core, so their moment and levels are left out. Its PAW file is pslibrary's, regenerated with an added f projector that was set by agreement with VASP.", "The ground state's values with spin–orbit coupling are our DFT code's without it, plus the changes that VASP finds in r²SCAN, since our DFT code can't add it with our PAW files that hold 4f electrons in the core."], "structure": {"cell": {"a": 7.446, "c": 3.95}, "sites": [["Dy", "3f", 0.4064, 0, 0], ["Ir", "1a", 0, 0, 0], ["Ir", "2d", "1/3", "2/3", 0.5], ["In", "3g", 0.7441, 0, 0.5]], "relaxed_in": "r²SCAN", "starting_structure": "a calculated one from the Materials Project", "slab": {"atoms": 18, "thickness_A": 12.9, "surface_cell": {"a": 3.95, "b": 7.45, "gamma": 90.0}}}, "values": {"surface_energy_J_per_m2": 1.39, "work_function_eV": 3.27, "tensile_surface_stress_averaged_over_directions_N_per_m": 0.5, "outer_atoms_move_out_from_slab_middle_A": {"Dy": -0.22}}, "ground_state": {"method": "r²SCAN", "program": "our DFT code", "energy_above_hull_meV_per_atom": 0, "magnetic_order_without_4f_moments": "none"}, "run_times": {"this_property": ["The learned potential PET-OMat, first guess at the structure, which DFT may not use (9 atoms): 12 s on 4 vCPUs (AMD EPYC).", "The learned potential PET-OMat, screening and relaxations of candidate slabs, 3 runs (at most 112 atoms): from 21 s (1 face) to 3.2 min (10 faces) on 16 vCPUs (AMD EPYC), summing to 4.1 min.", "Our DFT code, r²SCAN relaxation in a fixed cell, 3 runs (cell with vacuum): from 25 s (27 atoms, 25 k-points, 4 steps) to 98 s (36 atoms, 25 k-points, 6 steps) on 16 vCPUs, summing to 2.6 min.", "Our DFT code, r²SCAN single point, 3 runs (cell with vacuum): from 28 s (27 atoms, 64 k-points) to 83 s (36 atoms, 49 k-points) on 16 vCPUs (AMD EPYC), summing to 2.5 min.", "Our DFT code, r²SCAN single point, 3 runs (9 atoms): from 35 s (1,088 k-points) to 2.0 min (1,176 k-points) on 4 vCPUs (AMD EPYC), summing to 4.5 min.", "Together these used 2.8 vCPU-hours.", "These runs were for 3 cuts of its faces together."]}}